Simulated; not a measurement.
{"formula": "BAs", "space_group": "F-43m", "property": "the optical frequencies, with the atoms that move in each", "method": {"name": "lattice dynamics at Γ, starting from the crystal as relaxed in HSEsol", "program": "our DFT code", "run_in": "HSEsol", "as_run": ["Our DFT code calculated the vibrations at Γ by perturbation theory in HSEsol, for the relaxed crystal."], "in_general": "The harmonic frequencies at the zone centre of the primitive cell are calculated in the ground state's own method and magnetic order, for a metal or an insulator. They leave out the longitudinal shift, anharmonicity and the rest of the zone, so they can't show that a crystal is stable. Against 15 or more crystals' measurements, r²SCAN's and HSE06's highest frequency was typically 2 or 3% off, more if soft. Our DFT code gives the force constants, or VASP the forces on displaced atoms, from which our own scripts take them. The scripts impose the crystal's symmetry and the acoustic sum rule, and find the modes."}, "notes": ["Our DFT code calculated the vibrations at Γ by perturbation theory in HSEsol, for the relaxed crystal."], "structure": {"cell": {"a": 4.747}, "sites": [["B", "4a", 0, 0, 0], ["As", "4c", 0.25, 0.25, 0.25]], "relaxed_in": "HSEsol", "starting_structure": "a measured one from the Crystallography Open Database"}, "values": {"lowest_optical_vibration_at_Γ_in_cm⁻¹": 726, "highest_vibration_at_Γ_without_the_longitudinal_shift_in_cm⁻¹": 726}, "notes_on_the_results": {"notes": ["Optical vibrations at Γ in cm⁻¹: 726 (×3). Its kinetic energy is 87% B and 13% As. In a polar crystal these are the transverse frequencies.", "Each element's frequency in cm⁻¹, if one of its atoms moved in every primitive cell, all in step, with the other atoms held, as a root mean square over sites and directions: B 679 and As 258. That leaves out the forces between an atom and its own copies, the nearest 3.4 Å away, so an atom that moved alone could be far faster. The root mean square of all the frequencies at Γ, with the three acoustic ones as zero, is 513 cm⁻¹."]}, "run_times": {"this_calculation": ["Our DFT code, HSEsol DFPT Γ-point phonons with their ground state (2 atoms, 7×7×7 k-mesh): 28 s on 16 vCPUs (Intel Xeon)."]}}